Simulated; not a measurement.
{"formula": "Pu2Ti2O5S2", "space_group": "I4/mmm", "property": "magnetic ground state among collinear orders", "method": {"name": "r²SCAN", "program": "dft", "known_error": "On compounds of Ce, Yb and the actinides in our tests, it told rightly whether a magnet has a net moment or is an antiferromagnet in 29 of 41, and gave moments to 30 of 43 that have no magnetic order."}, "notes": ["The moments are spins alone, and a site's is that within a sphere whose radius is about 0.4 of its atom's shortest bond.", "The values with spin–orbit coupling rest on a further run, with no atom moved and the spins started along c. All the others leave it out. A small change in an actinide's spin doesn't show that the coupling matters little.", "The polarisation is averaged over about 0.1 eV.", "A partly filled 5f shell has several states in r²SCAN, and a calculation can end in one that is up to 0.1 eV per atom above the lowest, with another gap and another ranking of the magnetic orders.", "The moments on plutonium are the spins alone, without the orbital moment, which opposes the spin and is usually as large or larger. The real moments on plutonium, and their order, may be quite different, or they may vanish. With five 5f electrons plutonium's real moment is about 1 μB at most, and with six it is zero, so a larger spin here doesn't mean a larger real moment.", "Without a U, r²SCAN can turn an insulating oxide or halide with moments into a metal.", "r²SCAN can give a metal moments that are too large, or that the real one lacks, and can choose the wrong order."], "caution": "Some of these results are doubtful; see the notes after them.", "structure": {"cell": {"a": 3.841, "c": 22.834}, "sites": [["Pu", "4e", 0, 0, 0.3347], ["Ti", "4e", 0, 0, 0.0787], ["O", "2a", 0, 0, 0], ["O", "8g", 0, 0.5, 0.0982], ["S", "4e", 0, 0, 0.2048]], "relaxed_in": "r²SCAN", "starting_structure": "a calculated one from the Open Quantum Materials Database"}, "values": {"magnetic_order": "ferromagnetic", "kind_of_order_is_decided_in_this_method": false, "net_moment_μB_per_formula_unit": 10.0, "magnetisation_T": 0.69, "site_moments_μB": {"Pu": 4.37, "Ti": 0.1, "S": -0.05}, "spin_polarisation_at_fermi_level_percent": 91, "whole_band_gap_of_the_insulating_spin_eV": 1.61, "with_spin_orbit": {"sizes_of_spin_moments_μB": {"Pu": 4.2}, "net_spin_moment_μB_per_formula_unit": 9.73}, "without_it_on_the_same_k_points": {"sizes_of_spin_moments_μB": {"Pu": 4.37}, "net_spin_moment_μB_per_formula_unit": 10.0}, "list_of_orders": [{"order": "parallel spins", "energy_meV_per_magnetic_atom": 0}, {"order": "spins opposed in none of the Pu–Pu pairs at 3.84 Å, none at 4.73 Å, none at 5.43 Å and all at 7.55 Å", "energy_meV_per_magnetic_atom": 0.2}, {"order": "spins opposed in none of the Pu–Pu pairs at 3.84 Å, all at 4.73 Å, none at 5.43 Å and none at 7.55 Å", "energy_meV_per_magnetic_atom": 10.3}, {"order": "spins opposed in none of the Pu–Pu pairs at 3.84 Å, all at 4.73 Å, none at 5.43 Å and all at 7.55 Å", "energy_meV_per_magnetic_atom": 10.3}, {"order": "spins opposed in half of the Pu–Pu pairs at 3.84 Å, half at 4.73 Å, all at 5.43 Å and all at 7.55 Å", "energy_meV_per_magnetic_atom": 41}]}, "ground_state": {"method": "r²SCAN", "program": "dft", "energy_above_hull_meV_per_atom": 0}, "notes_on_the_results": {"notes": ["By their coarse meshes of k-points, the list's energies can be several meV off.", "The magnetic order is undecided, since the lowest states are too close to rank with confidence. One of them has opposed spins and no net moment, and the values are for another. The pairs that S bridges at over 140° are Pu–S–Pu at 5.43 Å (143°).", "This is the lowest state found from 12 collinear starts. The list's distances and energies, per Pu, are from rougher runs with fewer k-points, on the structure relaxed from parallel spins. With the full k-points, and relaxed only where that promised a gain, the best other state lies 0.1 meV per Pu higher. The list leaves out further states, from +26 up.", "It is a half-metal, with its gap in the minority spin. The polarisation's average reaches an edge of that gap, so the polarisation isn't a half-metal's 100% in the other spin, and the crystal may only be near one. r²SCAN puts the filled 5f levels of plutonium too high and the empty ones too low, which can close a gap, and then makes its magnetic order and spin polarisation unreliable.", "Spin–orbit coupling takes the ground state's density of states at the Fermi level from 0.07 to 0.60 per eV per atom. So large a change may come from a sharp peak, and is then unreliable."]}}